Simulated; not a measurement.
{"formula": "Cu3Al", "space_group": "I4/mmm", "property": "optical response and colour of a metal", "method": {"name": "r²SCAN", "program": "dft", "known_error": "In our tests on 21 metals, its reflectance near 633 nm missed the measured one by 4 percentage points in the median, but by 19 to 28 in copper, TiN and AuAl₂, and in an earlier test by 38 in VN."}, "notes": ["The spectrum is that of independent particles, without local fields or spin–orbit coupling. The free electrons' damping isn't calculated, but taken as 0.1 eV. The transitions between bands are smeared by 0.1 eV, and their lifetimes, which would smooth peaks and dips, are left out.", "A reflectance is a flat surface's at normal incidence, and the colour is that of its mirror reflection in daylight. They and ε are means over polarisations. The film is free-standing and has that mean ε, and the sunlight is AM1.5G. The sphere is far smaller than the wavelength, and a value for a range is a mean over photon energy. The dip is the lowest clear local minimum from 390 to 750 nm, and its place is only rough.", "r²SCAN puts the filled d bands of Cu too high, so any transitions from them begin too low, in a true metal by some tenths of an eV.", "The lowest plasmon is taken as the first energy at which ε₁ rises through zero with an ε₂ under 2, or under 5 if that zero is sharp. The strongest peak of energy loss can lie far higher. Over 8 eV ε₁ often grazes zero, so the plasmon can be many eV wide, and another zero could have counted. Its energy hasn't been tested against measurement."], "values": {"unscreened_plasma_energy_of_free_electrons_eV": 8.66, "least_unscreened_plasma_energy_over_polarisations_eV": 8.24, "polarisation_of_plasmon_and_onset": "none, as they are those of the mean ε", "lowest_plasmon_eV": 17.91, "interband_onset_eV": null, "reflectance_percent": {"450 nm": 51, "550 nm": 36, "633 nm": 87, "650 nm": 89}, "permittivity_at_633_nm": {"ε1": -11, "ε2": 3.0}, "dip_in_reflectance": {"wavelength_nm": 540, "reflectance_percent": 36}, "interband_ε2": {"0.5 eV": 31, "0.75 eV": 12, "1 eV": 17, "1.25 eV": 8.3, "1.5 eV": 4.6, "2 eV": 2.0, "3 eV": 13, "5 eV": 7.1}, "plasmonic_quality_−ε1/ε2_at_633_nm": 3.8, "colour_CIELAB": {"L*": 78, "a*": 29, "b*": 3, "C*": 29}, "sunlight_absorbed_by_an_opaque_piece_percent": 22, "daylight_through_a_10_nm_film_percent": 53, "width_of_hyperbolic_range_eV": 0.0, "absorption_of_a_small_sphere_in_water_um2_per_um3": {"400 to 700 nm": 23, "700 to 1350 nm": 1.2}, "mean_interband_ε2_from_800_to_2500_nm": 13}, "structure": {"cell": {"a": 3.613, "c": 7.385}, "sites": [["Cu", "2a", 0, 0, 0], ["Cu", "4d", 0, 0.5, 0.25], ["Al", "2b", 0, 0, 0.5]], "relaxed_in": "r²SCAN", "starting_structure": "a calculated one from the Alexandria database"}, "ground_state": {"method": "r²SCAN", "program": "dft", "energy_above_hull_meV_per_atom": 2, "magnetic_order": "none"}, "notes_on_the_results": {"notes": ["The free electrons' plasma energy is 8.66 eV (8.9 across c and 8.2 along c). The mean ε₁ first rises through zero at 2.29 eV, but with an ε₂ of 6.9 that is too damped to count as a plasmon. The lowest zero that is sharp, or has little loss, is the plasmon at 17.91 eV.", "Up to 8 eV, the mean ε₂ of the transitions between bands has local peaks of 13 at 2.8 eV and 7.2 at 5.1 eV. It is already over 1 at 0.3 eV, the lowest energy that is looked at, so no onset is given. A clear window, in which it stays under 1 just above the plasmon, is looked for only where the plasmon lies under 5 eV.", "At 633 nm, depending on the polarisation, it reflects 88% across c and 85% along c, a contrast of 3 points.", "Between 0.5 and 5 eV, a small sphere of it in water absorbs with its most prominent peak at 2.15 eV, where its cross-section for each volume is 64 μm² per μm³ and ε is −3.7 + 3.3i for the polarisation that absorbs most. The sphere's plasmon needs ε₁ near −3.5 and a small ε₂.", "From 4.72 eV to 5.00 eV, ε₁ is negative for one polarisation and positive for another. But to count as hyperbolic it has to be larger in size than ε₂ in both, and no such range is 0.05 eV wide. Within that stretch it comes nearest at 4.88 eV, where ε is −0.49 + 6.2i across c and 0.47 + 6.7i along c.", "The remaining notes are on the crystal's structure and ground state.", "The crystal's relaxation began in space group C2/m with 4 atoms in the primitive cell, and ended within 0.03 Å of the higher symmetry of space group I4/mmm."]}, "run_times": {"this_property": ["r²SCAN single point with independent-particle optics (4 atoms, 1,152 k-points, 17 empty bands): 10 min on 4 vCPUs (AMD EPYC)."]}}